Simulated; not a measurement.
{"formula": "Hf2Fe3Si", "space_group": "P6_3/mmc", "property": "plasma frequency and Fermi velocity", "method": {"name": "r²SCAN", "program": "The DFT code and BoltzTraP2 26.3.1", "known_error": "In our tests on 28 metals, its plasma frequencies missed the measured ones by 13% in the median and were mostly too high, most of all in the magnets Fe and FeSn, at 1.7 and 2.6 times the measured."}, "notes": ["BoltzTraP2 interpolated the bands from 280 irreducible k-points. The sums over the Fermi surface are at 300 K, without spin–orbit coupling. The plasma frequency is Drude's, unscreened. All electrons are taken to have one mean free path λ, which isn't calculated. Correlations that make electrons heavier are left out.", "These are the figures of the magnetic order that is given, and can change much with that order.", "The remaining notes are on the crystal's structure and ground state.", "r²SCAN can give a metal moments that are too large, or that the real one lacks, and can choose the wrong order."], "structure": {"cell": {"a": 4.936, "c": 8.052}, "sites": [["Hf", "4f", "1/3", "2/3", 0.0636], ["Fe", "6h", 0.8303, 0.6606, 0.25], ["Si", "2a", 0, 0, 0]], "relaxed_in": "r²SCAN", "starting_structure": "a calculated one from the Materials Project"}, "values": {"plasma_frequency_eV": 3.16, "rms_fermi_velocity_1e5_m_per_s": 3.9, "resistivity_times_mean_free_path_1e-16_ohm_m2": 20.5, "lowest_plasma_frequency_eV": 2.38, "highest_plasma_frequency_eV": 4.31, "resistivity_times_mean_free_path_along_best_axis_1e-16_ohm_m2": 11.6, "resistivity_times_mean_free_path_along_worst_axis_1e-16_ohm_m2": 33.0, "spin_polarisation_of_current_percent": 33}, "ground_state": {"method": "r²SCAN", "program": "dft", "energy_above_hull_meV_per_atom": 0, "magnetic_order": "ferromagnetic"}, "notes_on_the_results": {"notes": ["The plasma frequency is 2.38 eV in the ab plane and 4.31 along c, with a root mean square of 3.16.", "The resistivity times λ is 33.0 × 10⁻¹⁶ Ω m² in the ab plane and 11.6 along c, with a harmonic mean of 20.5.", "The mean plasma frequency is 2.58 eV for the majority spin and 1.82 eV for the minority spin, which add in squares. In these sums the two spins have 0.20 and 0.16 states per eV and atom, with root-mean-square velocities of 4.26 and 3.40 × 10⁵ m/s. With one relaxation time, the current's spin polarisation is 33%, in favour of the majority spin."]}, "run_times": {"this_property": ["r²SCAN single point with band energies, 5 runs (12 atoms, 600 k-points, spin-polarised): from 18 s (bands at 56 k-points) to 48 s (bands at 320 k-points) on 16 vCPUs (AMD EPYC), summing to 2.8 min.", "BoltzTraP2, band interpolation and Boltzmann transport, 3 runs (12 atoms, 14 bands): from 5 s (56 irreducible k-points) to 5 s (280 irreducible k-points) on 4 vCPUs (AMD EPYC), summing to 15 s.", "Together these used 46 vCPU-minutes."]}}